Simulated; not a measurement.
{"material": "amorphous Si₄₄Te₅₆", "nominal_atomic_percent": {"Si": 44.0, "Te": 56.0}, "how_its_cells_were_made": "A learned potential (a NEP) cooled 6 melts of about 100 atoms (starting temperature 1200 K) at 0.7 K/ps, under 0.3 GPa, and another, PET-MAD, annealed them. VASP, in r²SCAN+rVV10 without spin, then relaxed each glass's atoms and volume at 0 K. The melts were cooled under a load, which was chosen to bring six trial glasses near their measured densities. So fast a quench leaves more disorder than a real glass has, and the composition may really crystallise or unmix.", "cell": "Number 4 of 6. One cell's values scatter about the glass's.", "atoms_in_the_cell": {"Si": 44, "Te": 56}, "structure": {"method": "A learned potential's quench, last relaxed in r²SCAN+rVV10 by our DFT code.", "cubic_cell_side_angstrom": 14.87, "positions_angstrom": {"Si": [[4.24, 1.89, 6.88], [6.22, 1.07, 5.92], [4.96, 4.29, 14.29], [8.04, 5.77, 5.87], [6.39, 5.8, 13.19], [13.66, 8.69, 10.89], [8.03, 1.96, 9.29], [0.04, 4.39, 1.88], [10.56, 13.85, 10.11], [8.59, 3.84, 4.57], [7.8, 4.37, 9.39], [2.51, 10.04, 10.11], [10.71, 7.98, 4.53], [2.78, 13.82, 9.18], [2.85, 14.83, 7.09], [3.83, 12.71, 1.72], [8.98, 13.59, 6.97], [11.76, 11.27, 5.55], [2.1, 2.75, 9.32], [3.64, 5.29, 1.14], [4.4, 11.08, 11.09], [5.85, 13.79, 4.95], [11.78, 12.56, 11.65], [11.39, 11.44, 3.23], [2.44, 9.28, 1.56], [11.26, 13.38, 6.43], [13.15, 12.99, 3.08], [5.1, 7.14, 9.72], [12.71, 1.6, 0.61], [14.1, 4.88, 14.64], [7.5, 6.29, 2.13], [10.75, 13.58, 0.28], [8.25, 1.0, 7.13], [3.93, 12.12, 13.15], [2.0, 6.96, 1.1], [12.09, 7.22, 12.07], [4.33, 0.94, 14.26], [1.02, 2.67, 7.22], [4.41, 2.96, 8.96], [2.38, 12.32, 3.52], [2.74, 14.39, 0.51], [0.14, 11.64, 3.53], [5.61, 5.0, 8.81], [13.98, 5.35, 9.25]], "Te": [[6.2, 2.31, 0.39], [5.13, 6.16, 2.98], [13.29, 14.39, 12.23], [10.25, 1.24, 0.18], [3.64, 12.7, 5.8], [12.09, 6.38, 14.5], [8.29, 4.76, 11.86], [5.84, 1.52, 10.46], [7.56, 12.06, 5.54], [1.65, 13.12, 13.43], [1.05, 9.25, 12.01], [8.08, 7.83, 4.22], [9.75, 1.23, 11.03], [5.58, 5.63, 6.38], [14.22, 10.52, 5.65], [12.04, 4.97, 10.79], [9.43, 12.69, 2.29], [6.61, 10.07, 11.73], [14.01, 2.6, 13.57], [13.66, 3.8, 7.28], [12.39, 14.37, 8.42], [5.09, 12.91, 9.52], [0.23, 10.44, 1.25], [0.49, 0.33, 6.37], [13.97, 7.76, 8.54], [11.72, 5.85, 5.0], [12.15, 14.82, 4.52], [2.3, 3.24, 1.81], [11.63, 9.07, 2.44], [4.47, 10.54, 0.36], [2.77, 3.57, 5.66], [0.36, 6.61, 3.02], [3.23, 8.28, 8.41], [5.76, 13.88, 13.37], [3.39, 2.87, 12.85], [1.15, 6.16, 13.69], [1.16, 11.9, 9.04], [1.66, 0.67, 10.7], [1.35, 4.91, 10.33], [7.9, 7.3, 14.7], [6.63, 2.41, 3.86], [10.03, 8.51, 12.02], [13.34, 13.87, 0.67], [3.22, 9.64, 3.88], [10.08, 2.44, 6.06], [1.5, 0.02, 2.63], [9.38, 5.91, 8.02], [10.44, 9.45, 6.62], [4.39, 6.95, 12.13], [12.48, 10.74, 9.97], [9.22, 4.46, 2.19], [13.07, 2.9, 2.78], [7.27, 8.45, 9.57], [8.75, 12.39, 9.15], [5.83, 14.03, 2.44], [10.4, 11.63, 13.56]]}}, "density": {"method": "The volume that VASP's r²SCAN+rVV10 gave after the learned potential's quench.", "known_error": "It was about 4% under the measured density in 32 chalcogenide glasses and films.", "g_per_cm3": 4.23}, "thermal_conductivity": {"method": "Calculated by the harmonic theory of Allen and Feldman, in r²SCAN+rVV10 without spin, by our plane-wave PAW DFT code. That relaxed the cell's atoms again at its volume, to 0.003 eV/Å, and found its force constants by perturbation theory, at 300 eV and Γ. They were interpolated to 4×4×4 wavevectors, with the long-ranged forces of the Born charges. A mode's diffusivity sums its couplings to the others by the heat flux, and we gave that sum's delta function a Gaussian's standard deviation of 0.4 meV, which is four spacings of the lower half of the modes. The modes have Bose–Einstein statistics, and the structure is frozen at every temperature. Anharmonicity, the long free paths of sound waves, any electrons' heat and a film's interfaces are left out.", "known_error": "It usually reads low, and it failed its check on changes. For about 35 chalcogenide glasses and films at room temperature, it gave a median of about 0.75 of the measured value, and 0.6 to 1.15 for eight in ten. Most bulk selenides read about 0.7, as did Ge₂Sb₂Te₅, the best-measured film, while one laboratory's films and two Te-rich glasses mostly read high. It followed the changes among bulk Ge–Ga–Se glasses, but among like tellurides it did worse than assuming none. Other temperatures are unchecked, and many such glasses soften or crystallise below 600 K.", "at_300_k_w_per_m_k": 0.142, "along_x_y_and_z_at_300_k_w_per_m_k": [0.123, 0.162, 0.141], "by_temperature_w_per_m_k": {"100 K": 0.123, "150 K": 0.133, "200 K": 0.137, "250 K": 0.14, "300 K": 0.142, "400 K": 0.144, "500 K": 0.145, "600 K": 0.145}}, "dielectric_response": {"method": "Perturbation theory in r²SCAN+rVV10 by our DFT code, on one shifted k-point, with the ions' part from the harmonic modes at Γ. One soft mode can dominate that part in a cell.", "known_error": "These weren't checked against measurements, and defect levels in a quenched cell's gap can inflate them. In 99 chalcogenide cells the electronic constant was a median 6% above that of a method in VASP, and the static one 9%. In this cell, the program warned that the k-points may be too few for this response.", "electronic_dielectric_constant": 9.72, "static_dielectric_constant": 13.5, "mean_born_charges_e": {"Si": 1.34, "Te": -1.06}}, "run_times": ["r²SCAN+rVV10 relaxation, perturbation theory with a field and Allen–Feldman sums in our DFT code (100 atoms): 904 s on 16 vCPUs (AMD EPYC)."]}